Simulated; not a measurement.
{"material": "amorphous In₆₅Hf₂₄Zr₁₁ oxide", "nominal_atomic_percent": {"Hf": 8.97, "In": 24.3, "O": 62.62, "Zr": 4.11}, "how_its_cells_were_made": "The learned potential PET-MAD-S 1.6 cooled 6 melts of about 99 atoms (starting temperature 4100 to 4500 K) at 95 to 280 K/ps, with its pressure corrected to DFT's, to 45% of their starting temperature, and then to 300 K in a few ps. VASP, in r²SCAN+rVV10 without spin, then relaxed each glass's atoms and volume at 0 K. Springs kept the hot anions from pairing. So fast a quench leaves more disorder than a real glass has, and the composition may really crystallise or unmix.", "cell": "Number 5 of 6. One cell's values scatter about the glass's.", "atoms_in_the_cell": {"Hf": 9, "In": 24, "O": 62, "Zr": 4}, "structure": {"method": "A learned potential's quench, last relaxed in r²SCAN+rVV10 by our DFT code.", "cubic_cell_side_angstrom": 10.977, "positions_angstrom": {"Hf": [[6.77, 9.09, 10.03], [4.12, 3.11, 9.61], [6.31, 5.01, 7.0], [3.97, 0.72, 3.77], [1.88, 4.0, 3.58], [9.15, 6.53, 7.39], [1.87, 9.25, 3.6], [0.04, 3.58, 0.52], [9.87, 9.28, 5.07]], "In": [[8.87, 6.74, 10.53], [6.64, 6.28, 1.77], [7.44, 7.36, 4.57], [5.1, 6.14, 10.09], [1.17, 6.35, 5.71], [4.15, 9.1, 1.14], [6.11, 1.15, 1.07], [1.15, 5.99, 8.99], [10.61, 6.66, 2.51], [7.76, 0.5, 4.03], [2.59, 0.32, 9.12], [0.53, 1.05, 5.27], [8.31, 2.42, 6.74], [3.63, 3.18, 6.03], [4.23, 8.3, 7.62], [7.99, 9.72, 7.48], [5.63, 0.79, 7.24], [8.78, 4.17, 3.4], [5.83, 3.27, 3.77], [0.92, 8.84, 0.19], [4.17, 6.38, 4.66], [10.0, 0.78, 1.94], [10.08, 0.56, 9.24], [7.78, 3.69, 9.96]], "O": [[5.98, 2.67, 10.59], [0.01, 5.16, 7.15], [3.71, 2.85, 3.81], [5.06, 4.76, 8.58], [0.67, 10.41, 1.72], [2.83, 9.84, 7.64], [7.92, 5.65, 5.79], [2.7, 10.18, 10.97], [0.44, 9.81, 9.35], [5.26, 6.86, 6.52], [8.05, 4.94, 8.2], [10.97, 8.33, 3.69], [7.99, 0.64, 1.85], [2.58, 7.8, 4.81], [8.1, 9.36, 4.05], [6.95, 5.51, 10.76], [7.85, 2.73, 4.6], [2.17, 8.05, 1.91], [7.86, 7.7, 8.71], [0.91, 1.2, 8.13], [8.24, 10.42, 9.5], [4.01, 1.09, 1.71], [0.99, 9.97, 5.49], [3.2, 5.37, 2.94], [0.9, 5.21, 1.44], [0.24, 5.25, 4.03], [5.7, 10.22, 0.33], [6.34, 2.91, 7.21], [2.8, 3.39, 7.92], [10.74, 7.73, 6.35], [9.93, 0.27, 4.1], [10.0, 10.21, 7.02], [6.86, 4.24, 2.35], [1.51, 2.77, 2.0], [10.27, 7.69, 0.78], [1.57, 2.82, 5.41], [4.66, 7.04, 1.06], [0.7, 4.0, 9.56], [4.97, 8.09, 9.56], [2.1, 7.31, 7.59], [4.41, 1.26, 8.79], [7.38, 7.96, 0.55], [2.62, 2.03, 10.5], [10.31, 6.97, 9.01], [1.98, 0.47, 3.61], [5.76, 7.03, 3.53], [9.39, 4.64, 0.07], [3.6, 4.73, 10.84], [8.93, 2.29, 8.83], [9.92, 2.94, 2.22], [10.88, 1.49, 0.09], [8.41, 8.14, 6.2], [5.93, 1.18, 3.34], [10.28, 2.4, 6.34], [5.92, 9.78, 7.89], [4.24, 1.11, 5.76], [3.91, 9.72, 3.19], [2.71, 5.03, 5.43], [2.05, 7.13, 10.43], [8.59, 6.26, 3.0], [7.5, 0.46, 6.23], [5.27, 4.47, 5.34]], "Zr": [[0.92, 9.12, 7.47], [2.08, 1.0, 1.2], [2.74, 6.11, 1.11], [0.73, 3.2, 7.6]]}}, "density": {"method": "The volume that VASP's r²SCAN+rVV10 gave after the learned potential's quench.", "known_error": "It was 4% from the measured density (root mean square) in 45 oxide glasses and dense films.", "g_per_cm3": 7.18}, "thermal_conductivity": {"method": "Calculated by the harmonic theory of Allen and Feldman, in r²SCAN+rVV10 without spin, by our plane-wave PAW DFT code. That relaxed the cell's atoms again at its volume, to 0.003 eV/Å, and found its force constants by perturbation theory, at 500 eV and Γ. They were interpolated to 4×4×4 wavevectors, with the long-ranged forces of the Born charges. A mode's diffusivity sums its couplings to the others by the heat flux, and we gave that sum's delta function a Gaussian's standard deviation of 1 meV, which is four spacings of the lower half of the modes. The modes have Bose–Einstein statistics, and the structure is frozen at every temperature. Anharmonicity, the long free paths of sound waves, any electrons' heat and a film's interfaces are left out.", "known_error": "It usually reads low, and it failed its check on films. For about 55 bulk oxide glasses at room temperature, it gave a median 0.8 of the measured value, and 0.65 to 1.1 for eight in ten. About a quarter of those were measured as diffusivities, which we multiplied by our own heat capacities. For 19 oxide and nitride films the median was 0.8 too, but that range was 0.5 to 1.6, and it predicted the changes between one laboratory's films no better than assuming none. In–Zn and In–Ga–Zn oxides read 0.45 to 0.75, and no oxide of Hf or Zr could be checked. Other temperatures are nearly unchecked, and the cold values can be much lower still, as Si₃N₄'s was at 100 K.", "cautions": ["Some of these results are doubtful; see the notes after them."], "at_300_k_w_per_m_k": 0.788, "along_x_y_and_z_at_300_k_w_per_m_k": [0.796, 0.817, 0.751], "by_temperature_w_per_m_k": {"100 K": 0.417, "150 K": 0.561, "200 K": 0.665, "250 K": 0.738, "300 K": 0.788, "400 K": 0.85, "500 K": 0.883, "600 K": 0.903}, "notes_on_the_results": {"cautions": ["In this cell, the Bragg reflections are near or over our limit for a glass, so there may be some crystalline order."]}}, "dielectric_response": {"method": "Perturbation theory in r²SCAN+rVV10 by our DFT code, on a shifted 2×2×2 mesh, with the ions' part from the harmonic modes at Γ. One soft mode can dominate that part in a cell.", "known_error": "These weren't themselves checked against measurements. In 356 oxide cells both constants were a median 2% above those of a method in VASP, whose static constant erred by about 25% against measured oxides. That one was 1.6 to 1.8 times too high for five of nine films with much La or Zr, and only 0.4 to 0.6 of the four highest measured constants, those of Nb₂O₅, SrTa₂O₆, LaLuO₃ and a bismuth borate.", "electronic_dielectric_constant": 4.32, "static_dielectric_constant": 18.0, "mean_born_charges_e": {"Hf": 4.98, "In": 3.3, "O": -2.33, "Zr": 5.08}}, "notes_on_the_results": {"remarks": ["2 of the 6 melts showed Bragg peaks at first, and ended amorphous only when cooled again, faster."]}, "run_times": ["r²SCAN+rVV10 relaxation, perturbation theory with a field and Allen–Feldman sums in our DFT code (99 atoms): 674 s on 16 vCPUs (AMD EPYC)."]}